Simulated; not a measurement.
{"material": "Zr₂Ga on AlGaN₂(0001)", "family": "contacts to nitride semiconductors", "design": {"semiconductor": "AlGaN2", "face": "(0001)", "contact": "Zr2Ga"}, "name": "Zr₂Ga on AlGaN₂(0001)", "semiconductor": "AlGaN2", "semiconductor_face": "(0001)", "contact": "Zr2Ga", "contact_structure": "relaxed from COD 1524521", "contact_space_group": "I4/mcm", "spin": "none, so any magnetic order is left out", "terminating_element": null, "segregated_element": null, "method": "Periodic cells of alternating semiconductor and contact, each with two interfaces and its own orientation of the contact, which takes the strain. The learned potential PET-MAD chose each cell's endings and arrangement. Our DFT code then relaxed all but the semiconductor's middle in r²SCAN (PAW, 480 eV). A barrier joins r²SCAN's Fermi level to the bulk's HSE06 band edges through the electrostatic potential in that middle, with spin–orbit coupling in the valence edge. It is the named face's, and the interface energy is the mean of that face's and the opposite one's. The interface energy is against the bulk semiconductor and the strained contact, whose strain energy is the learned potential's, at the chemical potentials given, which are in the middle of any range that is left free, and against the pure element for any added atoms. That with no reservoir has each cell at the potentials that favour it least, of those that the two crystals allow with the difference between the two mixed elements held as given. A relaxation has settled once its forces are under 0.12 eV/Å and the next step promises under 0.03 eV, or once they are under 0.35 eV/Å and two steps have gained under 0.03 eV.", "check_against_measurements": {"summary": "This method failed its comparison with measurements on such contacts. Against published electron barriers of 13 contacts on GaN and AlN, it was 1.16 eV off (root mean square), though studies of n-type and p-type layers differ by more than that among themselves. Within one study, the difference between two contacts was 1.00 eV off, which is worse than the 0.42 eV of predicting none. AlGaN₂, BN, most compounds and interface energies are unchecked. That comparison came before the search was made to favour stoichiometric faces, and a rerun of most of its cases was still worse than predicting none. The calculated gaps of GaN and AlN are 3.15 and 5.61 eV, against a measured 3.43 (Liu et al., MRS Proceedings) and 6.02 (Physical Review B 82, 075208, 2010). So these values are this method's, and aren't known to be a real contact's.", "properties": {}}, "notes": ["across this face the ordered alloy is a stack of pure planes, and each face is tried with only three of its four endings, so which parent compound's layer the contact meets, and a surplus of up to a plane, needn't be a preference", "on this polar face the barrier is rough, as the potential's slope in the semiconductor's middle is followed in a straight line to the face", "every interface is clean and at 0 K; the search lets the outer 3 to 4 Å of each crystal mix, which for a reactive metal can take up most or all of the contact, as that may be only 11 Å thick", "the search is short and can miss the lowest arrangement, and the barriers have no image lowering or band bending", "the k-mesh is shifted to leave out the zone's centre, so states at a band's very edge aren't sampled; a negative barrier means that the Fermi level lies in the band, and its size is rough", "VASP supplied the band edges' small steps from the k-mesh to the true extrema, and the spin–orbit shift", "the two mixed elements' chemical potentials differ as the energies of formation of AlN and GaN do, or as nearly as the contact allows", "in choosing the cells, any more or less N than a stoichiometric face has was priced at whichever end of the semiconductor's range of chemical potentials favours it least", "AlGaN₂ is an ordered crystal, which stands for the alloy with equal parts", "the search could add or remove outer atoms, so the element that meets the contact needn't be the one that usually ends this face"], "caution": "Some of these results are doubtful; see the notes after them.", "electron_barrier_eV": 0.57, "hole_barrier_eV": 3.61, "hse06_band_gap_eV": 4.18, "interface_energy_J_per_m2": -0.82, "interface_energy_with_no_reservoir_J_per_m2": 0.39, "values_are": "means over the cells", "cells_without_a_result": 0, "barrier_standard_error_eV": 0.19, "barrier_standard_error_is": "from the 0.27 eV by which such a contact's cells usually scatter", "chemical_potentials_against_the_elements_eV": {"Al": -2.6, "Ga": -0.65, "N": -0.65, "Zr": -0.49}, "cells": [{"contact_face": "(110)", "contact_strains_percent": [0.3, -0.5], "area_angstrom2": 25.7, "formula": "Al12Ga17N27Zr16", "electron_barrier_eV": 0.45, "hole_barrier_eV": 3.74, "interface_energy_J_per_m2": -0.73, "rough_electron_barrier_at_the_opposite_face_eV": 1.82, "depth_of_the_deepest_atom_whose_bonding_differs_from_the_bulks_angstrom": 5.0, "k_mesh": [6, 6, 1], "largest_force_eV_per_angstrom": 0.057, "relaxation_settled": true, "thickest_mixed_layer_angstrom": 2.1, "contact_atoms": 22, "contact_atoms_over_3.6_angstrom_from_the_semiconductors": 12, "structure_from_the_learned_potential": {"lattice_angstrom": [[0.0, 5.448, 0.0], [-4.718, -2.724, 0.0], [2.199, 3.082, 39.383]], "species": ["Ga", "Ga", "Zr", "Zr", "Zr", "N", "N", "N", "Zr", "Ga", "Ga", "N", "N", "N", "Al", "Al", "Al", "N", "N", "N", "Ga", "Ga", "Ga", "N", "N", "N", "Al", "Al", "Al", "N", "N", "N", "Ga", "Ga", "Ga", "N", "N", "N", "Al", "Al", "Al", "N", "N", "N", "Ga", "Ga", "Ga", "Al", "Al", "N", "N", "N", "Al", "Zr", "N", "N", "N", "Zr", "Zr", "Zr", "Ga", "Ga", "Zr", "Zr", "Zr", "Zr", "Ga", "Ga", "Zr", "Zr", "Zr", "Zr"], "cartesian_positions_angstrom": [[-2.488, 1.264, -15.118], [-0.151, 2.657, -15.117], [-0.117, -0.071, -13.983], [-3.269, -0.096, -12.735], [-1.712, 2.659, -12.729], [-1.291, 4.699, -12.377], [-3.356, 0.084, -10.56], [-1.602, 2.498, -10.56], [-1.509, -0.869, -10.2], [-4.688, -1.122, -9.822], [-3.306, 1.94, -9.821], [-1.566, -0.905, -7.964], [-3.147, 1.82, -7.882], [0.003, 1.812, -7.881], [-1.569, 2.739, -7.324], [-3.13, -0.006, -7.323], [-0.014, -0.008, -7.286], [-3.143, -0.001, -5.438], [-0.005, -0.002, -5.414], [-1.573, 2.728, -5.438], [-4.719, -0.903, -4.759], [-1.578, 4.538, -4.752], [-3.142, 1.815, -4.759], [-4.718, -0.908, -2.798], [-1.573, 4.54, -2.798], [-3.145, 1.816, -2.798], [-3.145, 0.0, -2.226], [0.0, 0.0, -2.226], [-1.573, 2.724, -2.226], [-3.145, 0.0, -0.334], [0.0, 0.0, -0.334], [-1.573, 2.724, -0.334], [-4.718, -0.908, 0.334], [-1.573, 4.54, 0.334], [-3.145, 1.816, 0.334], [-4.718, -0.908, 2.3], [-1.573, 4.54, 2.3], [-3.145, 1.816, 2.3], [-3.145, 0.0, 2.872], [0.0, 0.0, 2.872], [-1.573, 2.724, 2.872], [-3.146, 0.002, 4.786], [0.012, -0.042, 4.78], [-1.605, 2.758, 4.78], [-4.736, -0.916, 5.48], [-1.588, 4.578, 5.438], [-3.123, 1.787, 5.437], [-4.517, 3.04, 7.617], [-1.198, 2.738, 7.618], [-1.392, -0.8, 7.559], [-2.961, 1.916, 7.56], [0.221, 1.942, 8.692], [-2.824, 0.184, 8.552], [-0.524, 1.504, 10.568], [-2.359, 0.454, 10.442], [-0.599, 3.091, 11.815], [-3.908, -2.078, 11.821], [-3.504, 1.444, 12.2], [-2.067, -1.048, 12.205], [-0.309, 1.633, 13.649], [-0.322, 4.386, 14.693], [-2.647, 2.97, 14.699], [-2.711, 0.245, 15.401], [-1.023, 2.896, 17.039], [0.423, 0.38, 17.04], [-2.669, 0.271, 18.506], [-2.659, 2.996, 19.438], [-0.304, 4.361, 19.44], [-0.302, 1.634, 20.358], [-3.394, 1.556, 21.856], [-1.919, -1.002, 21.858], [-0.33, 1.624, 23.31]]}, "structure_relaxed_in_r2scan": {"lattice_angstrom": [[0.0, 5.448, 0.0], [-4.718, -2.724, 0.0], [2.136, 3.065, 39.183]], "species": ["Ga", "Ga", "Zr", "Zr", "Zr", "N", "N", "N", "Zr", "Ga", "Ga", "N", "N", "N", "Al", "Al", "Al", "N", "N", "N", "Ga", "Ga", "Ga", "N", "N", "N", "Al", "Al", "Al", "N", "N", "N", "Ga", "Ga", "Ga", "N", "N", "N", "Al", "Al", "Al", "N", "N", "N", "Ga", "Ga", "Ga", "Al", "Al", "N", "N", "N", "Al", "Zr", "N", "N", "N", "Zr", "Zr", "Zr", "Ga", "Ga", "Zr", "Zr", "Zr", "Zr", "Ga", "Ga", "Zr", "Zr", "Zr", "Zr"], "cartesian_positions_angstrom": [[-2.455, 1.269, -15.088], [-0.13, 2.686, -15.09], [-0.091, -0.053, -13.927], [-3.274, -0.069, -12.727], [-1.694, 2.643, -12.72], [-1.268, 4.709, -12.337], [-3.356, 0.062, -10.528], [-1.626, 2.508, -10.526], [-1.526, -0.882, -10.214], [-4.723, -1.12, -9.819], [-3.334, 1.918, -9.816], [-1.566, -0.904, -7.94], [-3.148, 1.815, -7.858], [-0.002, 1.814, -7.859], [-1.571, 2.738, -7.327], [-3.133, -0.006, -7.327], [-0.014, -0.008, -7.299], [-3.143, -0.004, -5.424], [-0.004, -0.002, -5.407], [-1.575, 2.728, -5.424], [-4.72, -0.906, -4.767], [-1.576, 4.538, -4.759], [-3.144, 1.814, -4.768], [-4.718, -0.908, -2.798], [-1.573, 4.54, -2.798], [-3.145, 1.816, -2.798], [-3.145, 0.0, -2.226], [0.0, 0.0, -2.226], [-1.573, 2.724, -2.226], [-3.145, 0.0, -0.334], [0.0, 0.0, -0.334], [-1.573, 2.724, -0.334], [-4.718, -0.908, 0.334], [-1.573, 4.54, 0.334], [-3.145, 1.816, 0.334], [-4.718, -0.908, 2.3], [-1.573, 4.54, 2.3], [-3.145, 1.816, 2.3], [-3.145, 0.0, 2.872], [0.0, 0.0, 2.872], [-1.573, 2.724, 2.872], [-3.149, -0.003, 4.785], [0.012, -0.043, 4.766], [-1.603, 2.755, 4.766], [-4.741, -0.922, 5.481], [-1.584, 4.575, 5.445], [-3.12, 1.788, 5.445], [-4.519, 3.025, 7.644], [-1.212, 2.747, 7.645], [-1.392, -0.8, 7.544], [-2.961, 1.92, 7.544], [0.201, 1.932, 8.663], [-2.84, 0.176, 8.568], [-0.542, 1.498, 10.596], [-2.361, 0.448, 10.402], [-0.614, 3.082, 11.846], [-3.923, -2.08, 11.848], [-3.474, 1.453, 12.223], [-2.046, -1.017, 12.217], [-0.328, 1.62, 13.655], [-0.342, 4.372, 14.687], [-2.673, 2.961, 14.68], [-2.737, 0.231, 15.416], [-1.04, 2.864, 16.987], [0.414, 0.396, 16.991], [-2.686, 0.257, 18.443], [-2.672, 2.984, 19.352], [-0.318, 4.352, 19.344], [-0.314, 1.625, 20.263], [-3.415, 1.541, 21.724], [-1.939, -0.996, 21.724], [-0.391, 1.61, 23.178]]}}, {"contact_face": "(100)", "contact_strains_percent": [0.3, -6.2], "area_angstrom2": 34.3, "formula": "Al16Ga21N36Zr18", "electron_barrier_eV": 0.7, "hole_barrier_eV": 3.48, "interface_energy_J_per_m2": -0.91, "rough_electron_barrier_at_the_opposite_face_eV": 1.93, "k_mesh": [6, 4, 1], "largest_force_eV_per_angstrom": 0.185, "relaxation_settled": true, "thickest_mixed_layer_angstrom": 3.4, "contact_atoms": 24, "contact_atoms_over_3.6_angstrom_from_the_semiconductors": 7, "structure_from_the_learned_potential": {"lattice_angstrom": [[0.0, 5.448, 0.0], [-6.291, 0.0, 0.0], [1.016, 1.033, 35.362]], "species": ["Ga", "Ga", "Zr", "Zr", "Zr", "N", "N", "Zr", "N", "N", "Zr", "Ga", "Ga", "Ga", "N", "N", "N", "N", "Al", "Al", "Al", "Al", "N", "N", "N", "N", "Ga", "Ga", "Ga", "Ga", "N", "N", "N", "N", "Al", "Al", "Al", "Al", "N", "N", "N", "N", "Ga", "Ga", "Ga", "Ga", "N", "N", "N", "N", "Al", "Al", "Al", "Al", "N", "N", "N", "N", "Ga", "Ga", "Ga", "Ga", "Al", "Al", "N", "N", "N", "N", "Al", "Al", "Zr", "N", "N", "N", "N", "Zr", "Zr", "Zr", "Zr", "Ga", "Ga", "Zr", "Zr", "Zr", "Zr", "Ga", "Ga", "Zr", "Zr", "Zr", "Zr"], "cartesian_positions_angstrom": [[-6.125, 3.64, -14.779], [-6.1, 0.919, -14.764], [-2.012, 2.292, -13.532], [-3.921, 5.054, -13.4], [-5.156, 2.413, -12.305], [-2.572, 3.843, -12.425], [-3.374, 1.203, -12.204], [-0.857, 5.092, -12.195], [-5.249, 4.523, -11.743], [-0.73, 1.717, -11.556], [-2.607, 1.84, -10.364], [-4.311, 4.211, -9.968], [-6.127, 2.347, -9.736], [-1.735, 4.477, -9.678], [-3.117, 1.811, -8.011], [-4.745, 4.53, -7.966], [-6.288, 1.809, -7.872], [-1.594, 4.543, -7.745], [-3.177, 0.03, -7.332], [-4.666, 2.716, -7.333], [-6.286, 5.432, -7.326], [-1.596, 2.708, -7.284], [-3.167, 5.458, -5.435], [-4.708, 2.727, -5.446], [0.009, 0.002, -5.433], [-1.576, 2.712, -5.407], [-4.72, 4.54, -4.758], [-6.282, 1.815, -4.762], [-1.579, 4.547, -4.777], [-3.149, 1.813, -4.749], [-4.718, 4.54, -2.798], [-6.291, 1.816, -2.798], [-1.573, 4.54, -2.798], [-3.145, 1.816, -2.798], [-3.145, 5.448, -2.226], [-4.718, 2.724, -2.226], [0.0, 0.0, -2.226], [-1.573, 2.724, -2.226], [-3.145, 5.448, -0.334], [-4.718, 2.724, -0.334], [0.0, 0.0, -0.334], [-1.573, 2.724, -0.334], [-4.718, 4.54, 0.334], [-6.291, 1.816, 0.334], [-1.573, 4.54, 0.334], [-3.145, 1.816, 0.334], [-4.718, 4.54, 2.3], [-6.291, 1.816, 2.3], [-1.573, 4.54, 2.3], [-3.145, 1.816, 2.3], [-3.145, 5.448, 2.872], [-4.718, 2.724, 2.872], [0.0, 0.0, 2.872], [-1.573, 2.724, 2.872], [-3.172, 5.432, 4.772], [-4.73, 2.747, 4.752], [0.006, -0.017, 4.765], [-1.549, 2.738, 4.965], [-4.738, 4.529, 5.478], [-6.199, 1.753, 5.397], [-1.578, 4.649, 5.435], [-3.216, 1.793, 5.338], [-1.541, 2.698, 7.201], [-3.242, 0.135, 8.024], [-3.175, 1.868, 7.303], [0.009, 1.748, 7.424], [-4.77, 4.539, 7.419], [-1.59, 4.537, 7.526], [-4.758, 2.719, 7.97], [0.01, -0.019, 8.248], [-2.605, 3.67, 9.867], [-4.442, 2.663, 9.804], [-6.135, 5.321, 10.157], [-1.512, 2.461, 11.13], [-2.67, 4.948, 11.492], [-4.22, 0.773, 10.893], [-5.903, 3.451, 11.155], [-1.024, 0.668, 12.104], [-2.752, 3.333, 12.852], [-5.056, 1.928, 13.466], [-5.167, 4.729, 13.568], [-2.892, 0.639, 14.803], [-0.935, 3.325, 14.882], [-4.157, 3.362, 15.935], [-6.036, 0.651, 15.962], [-1.951, 4.73, 17.126], [-1.978, 1.976, 17.134], [-6.042, 3.336, 18.221], [-4.179, 0.607, 18.242], [-1.009, 0.646, 19.443], [-2.931, 3.362, 19.404]]}, "structure_relaxed_in_r2scan": {"lattice_angstrom": [[0.0, 5.448, 0.0], [-6.291, 0.0, 0.0], [0.634, 0.876, 35.209]], "species": ["Ga", "Ga", "Zr", "Zr", "Zr", "N", "N", "Zr", "N", "N", "Zr", "Ga", "Ga", "Ga", "N", "N", "N", "N", "Al", "Al", "Al", "Al", "N", "N", "N", "N", "Ga", "Ga", "Ga", "Ga", "N", "N", "N", "N", "Al", "Al", "Al", "Al", "N", "N", "N", "N", "Ga", "Ga", "Ga", "Ga", "N", "N", "N", "N", "Al", "Al", "Al", "Al", "N", "N", "N", "N", "Ga", "Ga", "Ga", "Ga", "Al", "Al", "N", "N", "N", "N", "Al", "Al", "Zr", "N", "N", "N", "N", "Zr", "Zr", "Zr", "Zr", "Ga", "Ga", "Zr", "Zr", "Zr", "Zr", "Ga", "Ga", "Zr", "Zr", "Zr", "Zr"], "cartesian_positions_angstrom": [[-5.862, 3.762, -14.734], [-6.02, 1.128, -14.702], [-1.905, 2.443, -13.418], [-3.938, 5.331, -13.402], [-5.169, 2.59, -12.292], [-2.103, 4.477, -13.589], [-3.409, 1.53, -12.079], [-0.639, 5.253, -12.246], [-5.044, 4.644, -11.662], [-0.753, 1.828, -11.468], [-2.589, 1.64, -10.226], [-4.278, 4.164, -9.89], [-6.276, 2.573, -9.714], [-1.765, 4.405, -9.731], [-3.122, 1.795, -7.966], [-4.718, 4.534, -7.921], [-6.298, 1.826, -7.893], [-1.593, 4.549, -7.756], [-3.162, 0.02, -7.307], [-4.678, 2.704, -7.339], [-6.288, 5.447, -7.358], [-1.597, 2.716, -7.289], [-3.16, 5.456, -5.407], [-4.711, 2.725, -5.437], [0.01, 0.008, -5.439], [-1.574, 2.717, -5.399], [-4.724, 4.541, -4.766], [-6.283, 1.814, -4.768], [-1.571, 4.549, -4.779], [-3.149, 1.817, -4.752], [-4.718, 4.54, -2.798], [-6.291, 1.816, -2.798], [-1.573, 4.54, -2.798], [-3.145, 1.816, -2.798], [-3.145, 5.448, -2.226], [-4.718, 2.724, -2.226], [0.0, 0.0, -2.226], [-1.573, 2.724, -2.226], [-3.145, 5.448, -0.334], [-4.718, 2.724, -0.334], [0.0, 0.0, -0.334], [-1.573, 2.724, -0.334], [-4.718, 4.54, 0.334], [-6.291, 1.816, 0.334], [-1.573, 4.54, 0.334], [-3.145, 1.816, 0.334], [-4.718, 4.54, 2.3], [-6.291, 1.816, 2.3], [-1.573, 4.54, 2.3], [-3.145, 1.816, 2.3], [-3.145, 5.448, 2.872], [-4.718, 2.724, 2.872], [0.0, 0.0, 2.872], [-1.573, 2.724, 2.872], [-3.157, 5.45, 4.779], [-4.715, 2.734, 4.762], [-0.012, -0.016, 4.762], [-1.543, 2.741, 4.781], [-4.738, 4.545, 5.456], [-6.264, 1.784, 5.407], [-1.582, 4.563, 5.46], [-3.132, 1.838, 5.386], [-1.42, 2.701, 7.837], [-3.201, 0.136, 7.963], [-3.093, 1.899, 7.335], [0.075, 1.731, 7.368], [-4.748, 4.542, 7.422], [-1.599, 4.584, 7.474], [-4.716, 2.709, 7.925], [0.006, -0.022, 8.215], [-2.746, 3.686, 9.924], [-4.532, 2.61, 9.792], [-6.211, 5.367, 10.162], [-1.769, 2.428, 11.29], [-2.815, 4.964, 11.653], [-4.33, 0.772, 10.958], [-6.117, 3.386, 10.974], [-1.136, 0.634, 12.08], [-2.877, 3.322, 12.953], [-5.239, 1.919, 13.449], [-5.382, 4.664, 13.527], [-3.076, 0.58, 14.746], [-1.106, 3.248, 14.905], [-4.4, 3.303, 15.93], [-6.254, 0.567, 15.963], [-2.204, 4.688, 17.088], [-2.186, 1.883, 17.092], [-6.295, 3.348, 18.184], [-4.42, 0.58, 18.178], [-1.278, 0.576, 19.482], [-3.115, 3.215, 19.314]]}}], "notes_on_the_results": {"notes": ["in cell 1 one or more of the contact's atoms have at least four N neighbours, as in their nitride, which the mixed layer's thickness can miss; the barrier is that of this reacted interface", "in all of its cells the two crystals have mixed, so the interface isn't abrupt: the barrier there is that of the mixed layer found, and not of the contact's own crystal and face, and the interface energy includes the heat of that reaction, as far as this thin cell and short search let it go", "the search could add or remove atoms at the chemical potentials given, as if from a reservoir, and the interface energy includes what that gained; had the two crystals been their only source, with pure elements left over or the alloy's proportions shifted, the same cells would give 0.39 J/m², or less if those elements reacted in turn"]}, "run_times": ["structure search with the learned potential PET-MAD, 4 runs (72 to 138 atoms): 337 to 790 s each on 16 vCPUs (AMD EPYC).", "r²SCAN relaxation in our DFT code, 2 runs (72 to 91 atoms): 210 to 226 s each on 16 vCPUs (Intel Xeon).", "r²SCAN single point in our DFT code (72 atoms): 193 s on 16 vCPUs (Intel Xeon).", "r²SCAN single point in our DFT code (91 atoms): 84 s on 16 vCPUs (Intel Xeon)."]}